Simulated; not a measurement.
{"formula": "Cu3PSe3S", "space_group": "Cm", "property": "point defect", "of": {"defect": "F on S's site"}, "method": {"name": "r²SCAN supercell at one k-point, searched from several starting structures in PBEsol, corrected for its size, and set against HSE06's band edges", "program": "VASP 6.6.1, with our DFT code for the band edges and the permittivity, and pydefect 0.10.1 for the correction"}, "notes": ["F₂ is taken as no richer than at 1000 K and 1 bar, and all else is at 0 K.", "Only the nearest neighbours are listed, so longer bonds may be left out.", "The remaining notes are on the crystal's structure and ground state.", "r²SCAN puts Cu's and Ag's filled d levels too high, so such a compound's gap is typically 0.6 to 1.1 eV too narrow, and can close."], "caution": "Some of these results are doubtful; see the notes after them.", "structure": {"cell": {"a": 7.631, "b": 7.695, "c": 6.525, "beta": 125.21}, "sites": [["Cu", "2a", 0, 0, 0], ["Cu", "4b", 0.0215, 0.2646, 0.5257], ["P", "2a", 0.5215, 0, 0.0083], ["Se", "2a", 0.1551, 0, 0.7593], ["Se", "4b", 0.1388, 0.2603, 0.2568], ["S", "2a", 0.6315, 0, 0.7748]], "relaxed_in": "r²SCAN", "starting_structure": "a calculated one from the Open Quantum Materials Database"}, "values": {"host_band_gap_eV": 1.13, "stable_charges": null, "transition_levels": [{"charges": "0/-1", "above_valence_band_eV": null, "below_conduction_band_eV": null}], "formation_energy_with_fermi_level_at_valence_band_top_eV": {"0": null, "-1": 1.95}, "formation_energy_with_fermi_level_in_mid_gap_eV": null, "growth_for_these_energies": {"favours_the_defect": "most", "chemical_potentials_from_elements_at_0_K_eV": {"F": -3.32, "S": -0.58}, "in_equilibrium_with": ["the phases into which the crystal would decompose, in its place", "solid Cu₃PS₄ from the Materials Project", "solid Cu₃PSe₄ from the Materials Project", "solid CuP₂ from the Materials Project", "solid CuSe from our own calculations", "solid PF₅ from the Materials Project"]}}, "ground_state": {"method": "r²SCAN", "program": "our DFT code", "energy_above_hull_meV_per_atom": 11, "magnetic_order": "none"}, "notes_on_the_results": {"notes": ["Charges from +1 to −1 were calculated, in a supercell of 48 atoms whose images lie 10.1 Å apart. There, at one mean-value k-point, away from Γ, VASP relaxed ten defect structures with PBEsol, and then, with r²SCAN, the best at each charge that the defect held. A relaxation stops, often at its first step in the second functional, once it is predicted to gain under 4 meV more in the first or 8 meV in the second, and that gain is counted. One that runs out of steps may have up to 50 meV left. The size correction (after Kumagai and Oba) uses a static permittivity of 12.4 to 13.0 by axis, from our DFT code's perturbation theory with r²SCAN. That functional gives this crystal a direct gap of only 0.52 eV, so the permittivity is a rough one, from a coarse k-mesh that avoids the points of high symmetry.", "Aligned by the mean electrostatic potential, HSE06's valence-band top lies 0.55 eV below r²SCAN's, and its conduction-band bottom 0.15 eV above r²SCAN's, whose gap is 0.43 eV with the supercell's settings. Unless it is said below, a deep level stays put while those edges move, so its depth changes by that edge's shift.", "At a charge of −1, it has 3 Cu at 2.06 to 2.12 Å, where S had 1 P at 2.12 Å and 3 Cu at 2.25 to 2.30 Å (of which 1 P is now 2.93 Å away), and lies 0.9 Å off the site.", "These energies put the crystal 9 meV per atom above its competing phases of other formulas, which is within the functional's error, so it is taken as level with them, which narrows the chemical potentials' range or fixes them.", "By a count of its electrons it could be a donor, but no run at a positive charge gave a state that is counted. r²SCAN's valence band lies above HSE06's, and may cover a donor level. So any level near that band may be wrong, and a positive charge may be stable. The hole at a charge of 0 may then be deep, so that charge's energy and levels aren't settled. That charge may be the lowest in mid-gap, so the energy there isn't settled.", "These numbers aren't settled, and are only for information. The charges that came out stable are 0 and −1. With the Fermi level at the valence-band top, the formation energy came out at 1.91 eV at a charge of 0. Counted from the valence-band top, the runs put the level (0/−1) at 0.04 eV. In mid-gap the formation energy came out at 1.38 eV.", "The remaining notes are on the crystal's structure and ground state.", "The crystal lies 11 meV per atom above another structure of this formula, one from our own calculations in space group Pmn2_1."], "on_the_method": {"known_error": "Twenty donors' levels were 0.15 eV from measured ones on average, but the seven deeper than 0.1 eV were 0.4 off and the worst 1.4; formation energies were 0.5 eV off for Schottky and Frenkel pairs, nearly all in halides, and a like calculation of neutral oxygen vacancies was 0.8 eV off."}}, "run_times": {"this_property": ["Our DFT code, r²SCAN single point (8 atoms, 60 k-points): 7 s on 4 vCPUs (Intel Xeon 6975P-C).", "Our DFT code, HSE06 single point with band energies (8 atoms, 100 k-points, bands at 3 k-points): 86 s on 16 vCPUs (AMD EPYC).", "Our DFT code, r²SCAN single point with band energies (8 atoms, 128 k-points, bands at 4 k-points): 14 s on 4 vCPUs (AMD EPYC).", "Our DFT code, r²SCAN DFPT permittivity and Born charges with their ground state (8 atoms, 60 k-points): 2.8 min on 16 vCPUs (AMD EPYC).", "Our DFT code, r²SCAN DFPT Γ-point phonons with their ground state (8 atoms, 60 k-points): 11 min on 16 vCPUs (AMD EPYC).", "pydefect, finite-size charge corrections, 9 runs: 2 to 3 s each on 4 vCPUs (AMD EPYC), summing to 26 s.", "Its runs, timed or not, include those on the perfect crystal, and any on an element, but not those behind its hull of competing phases."]}}